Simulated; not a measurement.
{"formula": "NaBa4Sb3O12", "space_group": "Im-3m", "property": "point defect", "of": {"defect": "Sb on Na's site"}, "method": {"name": "r²SCAN supercell at one k-point, searched from several starting structures in PBEsol, relaxed in VASP, given its energies by single points in our DFT code, corrected for its size, and set against HSE06's band edges", "program": "VASP 6.6.1 for the supercells' structures, with our DFT code for their energies, our DFT code for the band edges and the permittivity, and pydefect 0.10.1 for the correction", "known_error": "This sort of defect wasn't checked systematically, but donors' levels deeper than 0.1 eV were 0.4 eV from measured ones on average, and anion vacancies' 0.6 eV; formation energies were 0.5 eV off for Schottky and Frenkel pairs, nearly all in halides, and a like calculation of neutral oxygen vacancies was 0.8 eV off. All those tests but the oxygen vacancies' had VASP's energies for the supercells, and not our DFT code's. The cells weren't relaxed again in our DFT code, which would usually change the energies only slightly. A capture's relaxation and emission peak are more sensitive to that."}, "notes": ["Charges from +4 to +2 were calculated, in a supercell of 80 atoms whose images lie 11.7 Å apart. There, at one mean-value k-point, away from Γ, VASP relaxed nine defect structures with PBEsol, and then, with r²SCAN, the best at each charge that the defect held. A relaxation stops, often at its first step in the second functional, once it is predicted to gain under 4 meV more in the first or 8 meV in the second, and that gain is counted. One that runs out of steps may have up to 50 meV left. The size correction (after Kumagai and Oba) uses a static permittivity of 23.", "The remaining notes are on the crystal's structure and ground state.", "The gap in r²SCAN is typically 20 to 30% too narrow, by our tests."], "caution": "Some of these results are doubtful; see the notes after them.", "structure": {"cell": {"a": 8.3}, "sites": [["Na", "2a", 0, 0, 0], ["Ba", "8c", 0.25, 0.25, 0.25], ["Sb", "6b", 0, 0.5, 0.5], ["O", "12d", 0.25, 0, 0.5], ["O", "12e", 0.2724, 0, 0]], "relaxed_in": "r²SCAN", "starting_structure": "a measured one from the Crystallography Open Database"}, "values": {"host_band_gap_eV": 3.58, "stable_charges": [4, 2], "further_charges_may_be_stable": true, "transition_levels": [{"charges": "+4/+2", "above_valence_band_eV": 1.87, "below_conduction_band_eV": 1.71}], "formation_energy_with_fermi_level_at_valence_band_top_eV": {"+4": -8.86, "+3": -6.85, "+2": -5.12}, "formation_energy_with_fermi_level_in_mid_gap_eV": -1.69, "growth_for_these_energies": {"favours_the_defect": "most", "chemical_potentials_from_elements_at_0_K_eV": {"Sb": -0.75, "Na": -2.79}, "in_equilibrium_with": ["solid BaSb₂O₆ from the Materials Project", "solid Ba₄Sb₂O₉ (structure by analogy)", "solid Ba₂Sb₂O₅ from the Materials Project"]}, "opposite_growth": {"chemical_potentials_from_elements_at_0_K_eV": {"Sb": -4.03, "Na": -2.07}, "in_equilibrium_with": ["O₂ gas at 1000 K and 1 bar", "solid NaBa₃SbO₆ from the Materials Project", "solid Na₃SbO₄ from the Materials Project"], "adds_to_formation_energy_eV": 4.0}, "capture_of_a_carrier": {"charge_before": 3, "captures": "electron", "zero_phonon_line_eV": 1.85, "relaxation_energy_eV": 0.51, "mean_phonon_energy_meV": 56, "huang_rhys_factor": null, "classical_barrier_to_nonradiative_capture_eV": null, "emission_peak_if_radiative_eV": 1.35, "emission_width_at_300_K_eV": 0.45}}, "ground_state": {"method": "r²SCAN", "program": "our DFT code", "energy_above_hull_meV_per_atom": 0, "magnetic_order": "none"}, "notes_on_the_results": {"notes": ["Aligned by the mean electrostatic potential, HSE06's valence-band top lies 0.83 eV below r²SCAN's, and its conduction-band bottom 0.29 eV above r²SCAN's, whose gap is 2.46 eV with the supercell's settings. These values leave out spin–orbit coupling, which hardly changes the ground state's gap. Unless it is said below, a deep level stays put while those edges move, so its depth changes by that edge's shift.", "The formation energies and levels are from single points in our DFT code with r²SCAN, at the same k-point, on the structures that VASP relaxed: the perfect cell's and the defect's at charges of +4, +3 and +2, and also as the trapped electron distorts it. The elements' energies are our DFT code's too, as the chemical potentials are. The structures, the spins, the orbitals that decide which states count, the band masses and the relaxation that follows a capture are VASP's. So are r²SCAN's own gap and band edges above.", "The level (+4/+2) takes more than one electron at once (negative U), and there the charge +3 lies 0.14 eV higher.", "At a charge of +4, it has 6 O at 2.03 Å, where Na had 6 O at 2.26 Å. At a charge of +2, it has 6 O at 2.17 Å, where Na had 6 O at 2.26 Å.", "At a charge of +3 the defect can capture an electron from the conduction-band bottom, which frees 1.85 eV. The atoms then move, and give 0.51 eV to phonons, so the emission peaks at 1.35 eV. Of that relaxation, 0.26 eV is the correction for the cell's size, mostly for the ions' polarisation beyond it. The motion and its forces are only those within the cell. By the forces that set off that motion, the phonons' mean energy is 56 meV. That makes the band 0.40 eV wide at half its height in the cold, and 0.45 eV at 300 K. The classical barrier to capture and the Huang–Rhys factor are too sensitive to the small forces that were left on the initial structure to be given. Any error in HSE06's gap passes into these energies. This capture is at the level (+3/+2), 1.73 eV above the valence-band top and 1.85 eV below the conduction-band bottom. That isn't among the levels above, since the state at a charge of +3 misses being stable by 0.14 eV where it comes nearest. In that state, with one unpaired electron, it has 6 O at 2.09 Å, where Na had 6 O at 2.26 Å. Stiff modes rule the phonons' mean energy, so a Huang–Rhys factor made from it would be a lower bound. In our tests in GaN, this method's emission peaks were 0.15 to 0.9 eV too low.", "No run was made at a negative charge, since the search stops where PBEsol shows no level of the defect's own for more electrons, so such a state isn't ruled out. Not every starting structure settled in the search for a distortion that traps an electron at a charge of +4, so a lower state at a charge of +3 may have been missed.", "No charge more negative than +2 was calculated. The defect may rearrange again to take more carriers, so which of those are stable isn't known.", "These numbers aren't settled, and are only for information. With the Fermi level at the valence-band top, the formation energy came out at −1.58 eV at a charge of +1 and 2.00 eV at 0. Counted from the valence-band top, the runs put the level (+2/+1) at 3.54 eV and the level (+1/0) at 3.57 eV.", "O₂ is taken as no richer than at 1000 K and 1 bar, and all else is at 0 K. With the Fermi level less than 2.56 eV above the valence-band top its energy is below zero, so it would form until it had pushed the Fermi level back.", "The size correction reaches 1.9 eV, so the energy at a charge of +4 is less sure. Only the nearest neighbours are listed, so longer bonds may be left out. HSE06 often makes so wide a gap too narrow, by a few tenths of an eV or, in the widest, by over 2 eV, so levels may lie further from one edge or both than is given, and one just inside the true gap may be missed. The edges' error also passes into the formation energies of charged states, and of those with a shallow or localised carrier."]}, "run_times": {"this_property": ["Our DFT code, r²SCAN single point (20 atoms, 32 k-points): 13 s on 4 vCPUs (Intel Xeon).", "Our DFT code, HSE06 single point (20 atoms, 32 k-points): 36 s on 16 vCPUs (Intel Xeon).", "Our DFT code, r²SCAN single point with band energies (20 atoms, 4×4×4 k-mesh, bands at 4 k-points): 13 s on 4 vCPUs (Intel Xeon).", "Our DFT code, r²SCAN DFPT Γ-point phonons, permittivity and Born charges with their ground state (20 atoms, 4×4×4 k-mesh, further k-points of its own for the field's response): 60 s on 16 vCPUs (Intel Xeon).", "pydefect, finite-size charge corrections, 20 runs: 1 to 6 s each on 4 vCPUs, summing to 52 s.", "Our DFT code, r²SCAN single point, 5 runs (80 atoms, 1 k-point): from 23 s to 82 s (charged cell) on 4 vCPUs (Intel Xeon), summing to 4.9 min.", "Our DFT code, r²SCAN single point with band energies (20 atoms, 4×4×4 k-mesh, bands at 14 k-points): 11 s on 4 vCPUs (Intel Xeon).", "Its runs, timed or not, include those on the perfect crystal, and any on an element, but not those behind its hull of competing phases."]}}